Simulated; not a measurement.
{"step": "Si–O + H₂ → Si–H + H–O", "site": "one of the stack's own Si–O bonds", "place": "1.8 Å into the amorphous SiO₂ from interface 1, Ge(001) under SiO₂", "stack": "SiO₂ on Ge(001)", "model": "The clean cell has 201 atoms and is 11.4 × 11.4 Å in the plane. It repeats 17 Å of Ge and 12 Å of amorphous SiO₂, with no vacuum. In the plane the Ge has r²SCAN's lattice constant (a = 5.677 Å). The film is one small, fully bonded network of about 2.2 g/cm³, which stands in for the glass. The channel's atoms with one, two and three bonds to O number 2, 5 and 0 at interface 1, and 2, 6 and 0 at interface 2. The cell is one of 48 networks that were annealed by switching bonds under a model of springs, with four H atoms on chosen sorts of site. The learned potential PET-MAD relaxed the lowest, and r²SCAN chose among eight for a low energy, a clean gap, a small field in the channel and a usual density. The cell was aged until 47 anneals and pushes with PET-MAD proposed nothing that r²SCAN put 0.01 eV lower. r²SCAN then relaxed its atoms and its period. A real interface has many local structures, and this is only one.", "method": "Plane-wave PAW DFT in our DFT code, with waves that fade out about a cutoff of 510 eV and end at 561, the one k-point (¼, ¼, ¼) and 0.01 eV of Gaussian smearing. A model of springs sketched routes for this step, with its possible partners and the sides from which they meet. A learned potential followed those, and proposed 2 routes. The meta-GGA r²SCAN took a single point at each one's top, and relaxed the ends of each, with all atoms free in a fixed lattice. It ran a climbing-image nudged elastic band of five inner images on 1 of them. The screened hybrid HSE06 then relaxed that route's ends and band again. The values in the double range-separated hybrid HISS are single points on HSE06's structures. The values in r²SCAN+rVV10 and the GGA RPBE are single points on r²SCAN's structures. The periodic images of each stage's fitted dipole are removed by this study's own model of layered dielectrics. Every functional's start, top and end were solved with a search for lower electronic states. This is one step at one site of one model, and another mechanism can be lower. The energies have no vibrations, tunnelling or temperature.", "known_errors": "Against 10 measured activation energies of H₂'s reaction with dangling bonds and of the H's loss, with zero-point terms, HSE06 was 0.35 eV off on average (16% of their size). That missed our marks, but beat predicting no change between like cases. The others' mean misses were: HISS 0.36 eV (17%), r²SCAN 0.39 eV (18%). At the Si and Ge of a channel, its barriers counted from H₂ in the gas were on average 0.33 eV too low (21%), and its energies to free an H atom 0.48 eV too high (18%). Some of the measured barriers count from H₂ dissolved in the oxide, which could move that first error by 0.1 eV (6%) either way. Those are all in Si, SiGe, SiC or SiO₂, and no other material's, passivant's or step's energy was checked. In 162 cases drawn at random, a wider search from another seed found a top over 0.1 eV lower in r²SCAN for 11, by up to 1.05 eV (65% of its barrier). In 124 cases, VASP's r²SCAN barrier on the same structures differed by 0.01 eV on average (0.9%).", "notes": ["In HSE06 and r²SCAN an atom over 5 Å away moves by over 0.4 Å between the ends, so the energies may include a change in the stack itself."], "conventions": "The reaction energy is the end's less the start's. Each is this route's own local minimum, with the reactants or the products side by side, and their lowest form can lie well under it. Atoms keep their numbers in the clean stack, but for added ones and the site's own H, which follow those, and z runs across the layers. Each near atom is given in one periodic image, so a bond may cross the cell's edge. An IAO charge is an atom's charge in our DFT code's intrinsic atomic orbitals.", "bonds_in_HSE06": {"broken": ["Si120–O137", "H202–H203"], "formed": ["Si120–H202", "O137–H203"]}, "barrier_eV": {"HSE06": 2.37, "HISS": 2.52, "r²SCAN": 2.42, "r²SCAN+rVV10": 2.42, "RPBE": 2.4}, "reverse_barrier_eV": {"HSE06": 1.27, "HISS": 1.42, "r²SCAN": 1.21, "r²SCAN+rVV10": 1.19, "RPBE": 1.15}, "reaction_energy_eV": {"HSE06": 1.1, "HISS": 1.1, "r²SCAN": 1.22, "r²SCAN+rVV10": 1.23, "RPBE": 1.26}, "eV over the neutral site alone and H₂ in the gas": {"start": {"HSE06": 0.02, "HISS": 0.01, "r²SCAN": -0.05, "r²SCAN+rVV10": -0.15, "RPBE": 0.14}, "top": {"HSE06": 2.39, "HISS": 2.53, "r²SCAN": 2.37, "r²SCAN+rVV10": 2.28, "RPBE": 2.54}, "end": {"HSE06": 1.12, "HISS": 1.11, "r²SCAN": 1.17, "r²SCAN+rVV10": 1.09, "RPBE": 1.4}}, "agreement_of_the_functionals": {"spread_of_the_barrier": "0.15 eV, or 6% of HSE06's barrier", "all_give_the_reaction_energy_one_sign": true}, "paths": {"HSE06": {"distance_along_it_angstrom": [0.0, 1.83, 3.28, 4.92, 6.21, 7.43, 8.64], "uncorrected_energy_eV": [0.0, 0.05, 0.16, 2.37, 1.71, 1.19, 1.1], "lengths_angstrom": {"Si120–O137": [1.62, 1.62, 1.63, 1.81, 2.67, 3.24, 3.32], "Si120–H202": [5.1, 3.63, 2.85, 1.69, 1.47, 1.45, 1.45], "O137–H203": [4.15, 3.18, 2.28, 1.11, 0.96, 0.96, 0.96], "H202–H203": [0.74, 0.74, 0.74, 1.14, 1.7, 2.03, 2.28]}}, "r²SCAN": {"distance_along_it_angstrom": [0.0, 1.19, 2.54, 3.72, 5.1, 6.92, 8.63], "uncorrected_energy_eV": [0.0, 0.04, 0.07, 0.29, 2.42, 1.5, 1.22], "lengths_angstrom": {"Si120–O137": [1.63, 1.63, 1.63, 1.63, 1.82, 2.96, 3.32], "Si120–H202": [5.18, 4.2, 3.25, 2.67, 1.68, 1.46, 1.45], "O137–H203": [4.2, 3.61, 2.84, 2.11, 1.11, 0.96, 0.96], "H202–H203": [0.74, 0.74, 0.74, 0.74, 1.16, 1.89, 2.29]}}}, "hydrogen's_vibrations_in_r²SCAN": {"moving_atoms_with_all_others_held": ["H202", "H203"], "harmonic_modes_per_cm": {"start": [126, 176, 224, 297, 373, 4386], "top": ["923i", 718, 1097, 1175, 1666, 2124], "end": [318, 831, 857, 896, 2344, 3664], "H₂ in the gas": [4437]}, "zero_point_energy_to_add_eV": {"barrier": {"H": 0.074, "D": 0.053}, "top_over_H₂_in_the_gas": {"H": 0.15, "D": 0.1}, "reverse_barrier": {"H": -0.132, "D": -0.094}, "reaction_energy": {"H": 0.206, "D": 0.146}}}, "rates": {"about": "Estimates as (kT/h) exp(−barrier/kT), with any zero-point term above, and with no entropy or tunnelling. They are for atoms that already lie as at that end, so the supply of a reactant isn't in them. A barrier under 0.15 eV has none, nor has a path with no top between its ends, or an end that is held or that lies over a dip. The isotope ratio is from the harmonic partition functions of the modes above. An error of 0.1 eV is a factor of 18 at 125 °C, and of 6 at 400 °C.", "forward at 125 °C": {"log10_per_second": {"HSE06": -18.0, "HISS": -19.9, "r²SCAN": -18.7, "r²SCAN+rVV10": -18.7, "RPBE": -18.4}, "spread_in_decades": 1.9, "rate_over_that_with_D_for_every_moving_H": 1.4}, "forward at 400 °C": {"log10_per_second": {"HSE06": -5.2, "HISS": -6.3, "r²SCAN": -5.5, "r²SCAN+rVV10": -5.5, "RPBE": -5.4}, "spread_in_decades": 1.1, "rate_over_that_with_D_for_every_moving_H": 1.7}, "reverse at 125 °C": {"log10_per_second": {"HSE06": -1.5, "HISS": -3.4, "r²SCAN": -0.7, "r²SCAN+rVV10": -0.5, "RPBE": 0.0}, "spread_in_decades": 3.4, "rate_over_that_with_D_for_every_moving_H": 3.9}, "reverse at 400 °C": {"log10_per_second": {"HSE06": 4.6, "HISS": 3.5, "r²SCAN": 5.1, "r²SCAN+rVV10": 5.2, "RPBE": 5.5}, "spread_in_decades": 2.0, "rate_over_that_with_D_for_every_moving_H": 2.5}}, "electrons_in_HSE06": {"gap of Ge, eV": 0.67, "start": {"iao_charges": {"H202": 0.0, "H203": 0.0, "Si120": 1.84, "O137": -0.86}}, "top": {"iao_charges": {"H202": -0.24, "H203": 0.34, "Si120": 1.68, "O137": -0.77}, "localised orbitals over the valence edge of Ge": [{"eV": -2.04, "spin": "both", "filling": 1.0, "largest_shares": {"H202": 0.15, "O137": 0.06, "O131": 0.03, "O180": 0.03}}]}, "end": {"iao_charges": {"H202": -0.18, "H203": 0.4, "Si120": 1.59, "O137": -0.79}}}, "ends_in_HSE06": {"start": [{"atom": "H202", "bonds_angstrom": {"H203": 0.745}}, {"atom": "H203", "bonds_angstrom": {"H202": 0.745}}, {"atom": "Si120", "bonds_angstrom": {"O180": 1.611, "O131": 1.615, "O160": 1.619, "O137": 1.624}, "bond_angles_degrees": [104.7, 108.3, 109.3, 109.4, 112.2, 112.8]}, {"atom": "O137", "bonds_angstrom": {"Si120": 1.624, "Ge89": 1.778}, "bond_angles_degrees": [128.5]}], "end": [{"atom": "H202", "bonds_angstrom": {"Si120": 1.452}}, {"atom": "H203", "bonds_angstrom": {"O137": 0.961}}, {"atom": "Si120", "bonds_angstrom": {"H202": 1.452, "O131": 1.616, "O180": 1.618, "O160": 1.62}, "bond_angles_degrees": [104.9, 107.0, 108.4, 110.5, 111.1, 114.8]}, {"atom": "O137", "bonds_angstrom": {"H203": 0.961, "Ge89": 1.77}, "bond_angles_degrees": [119.4]}]}, "near_atoms_in_HSE06_angstrom": {"start": {"H203": [2.62, 0.51, 1.57], "O137": [-1.02, 0.1, -0.4], "H202": [3.08, 0.64, 2.14], "Si120": [-1.74, -0.49, 0.93], "Ge89": [-1.3, -0.33, -2.1], "O131": [-1.45, 0.51, 2.16], "O180": [-1.22, -1.97, 1.3], "O176": [1.48, 2.46, -0.76], "O160": [-3.35, -0.66, 0.75], "O134": [0.63, 2.56, 1.74], "O171": [-2.38, -1.68, -1.78], "H97": [1.57, -3.06, -0.81], "O201": [0.93, -2.35, 2.7], "Si126": [1.27, 3.41, 0.53], "Si103": [-0.43, -3.04, 2.17], "Ge83": [0.38, -1.48, -3.5], "O195": [3.64, -0.81, -0.78], "Si119": [-1.85, 1.58, 3.29], "O196": [3.13, -2.39, 1.36], "Ge90": [2.08, 3.12, -2.3], "O166": [-0.14, -4.35, 1.27], "Ge86": [-2.46, 1.38, -3.45], "Si108": [-4.66, -0.33, 1.61], "Si109": [4.23, -1.86, 0.32], "Ge94": [-3.52, 3.18, -2.19], "O159": [1.94, 2.55, 4.14], "O149": [-4.44, -0.59, 3.18], "O158": [3.25, -2.15, 3.99], "O174": [4.19, 3.1, 2.99], "O154": [5.46, -1.23, 1.13], "O163": [3.91, 0.26, 4.96]}, "top, those over 0.1 Å from the start": {"H203": [0.0, 0.0, 0.0], "O137": [-0.95, 0.17, -0.55], "H202": [0.24, -0.39, 1.05], "Si120": [-1.44, -0.48, 1.07], "Ge89": [-1.36, -0.33, -2.26], "O131": [-1.4, 0.54, 2.33], "O180": [-1.35, -2.07, 1.41], "O160": [-3.07, -0.47, 0.73], "O195": [3.77, -0.73, -0.67], "Si119": [-1.82, 1.63, 3.41], "O196": [3.31, -2.22, 1.51], "Si108": [-4.44, -0.3, 1.54], "Si109": [4.37, -1.8, 0.39], "O149": [-4.27, -0.53, 3.13], "O158": [3.19, -2.15, 4.11], "O154": [5.75, -1.28, 1.03]}, "end, those over 0.1 Å from the start": {"H203": [0.09, 0.84, -0.79], "O137": [-0.75, 0.97, -1.23], "H202": [-0.88, -0.93, 0.27], "Si120": [-1.85, -0.82, 1.35], "Ge89": [-1.28, -0.18, -2.46], "O180": [-1.73, -2.18, 2.22], "O176": [1.54, 2.56, -0.72], "O160": [-3.39, -0.77, 0.86], "O134": [0.59, 2.67, 1.72], "O171": [-2.35, -1.42, -1.75], "H97": [1.53, -2.95, -0.86], "Si126": [1.33, 3.52, 0.56], "Si103": [-0.52, -3.2, 2.43], "Ge83": [0.37, -1.5, -3.65], "O196": [3.02, -2.34, 1.34], "O166": [-0.31, -4.2, 1.19], "Ge86": [-2.56, 1.42, -3.71], "Ge94": [-3.5, 3.15, -2.29], "O159": [2.04, 2.53, 4.01], "O149": [-4.48, -0.5, 3.24], "O174": [4.36, 3.03, 2.95], "O154": [5.34, -1.13, 1.25]}}, "run_times": ["r²SCAN relaxation in our DFT code (201 atoms): 65 s on 16 vCPUs (AMD EPYC).", "r²SCAN single point with a search for lower states in our DFT code, 4 runs (201 to 203 atoms): 143 to 219 s each on 16 vCPUs (AMD EPYC, Intel Xeon).", "sketches of the reaction's routes from a model of springs: 4 s on 2 vCPUs (AMD EPYC).", "searches for saddles and their ends with a learned potential, and not DFT (203 atoms): 28 s on one shared H100.", "r²SCAN single point in our DFT code, 2 runs (203 atoms): 67 to 77 s each on 16 vCPUs (AMD EPYC).", "r²SCAN relaxation of a reaction's end in our DFT code, 4 runs (203 atoms): 200 to 406 s each on 16 vCPUs (AMD EPYC 9755, Intel Xeon, Intel Xeon 6975P-C).", "r²SCAN elastic band in our DFT code (203 atoms): 2,131 s on 16 vCPUs (AMD EPYC 9755).", "HSE06 relaxation in our DFT code (201 atoms): 404 s on 16 vCPUs (AMD EPYC).", "HSE06 single point with a search for lower states in our DFT code (201 atoms): 45 s on one H200.", "HSE06 relaxation of a reaction's end in our DFT code, 2 runs (203 atoms): 354 to 516 s each on 16 vCPUs (AMD EPYC).", "HSE06 elastic band in our DFT code (203 atoms): 5,121 s on 32 vCPUs (Intel Xeon).", "HSE06 single point with a search for lower states in our DFT code, 3 runs (203 atoms): 818 to 1,535 s each on 32 vCPUs (AMD EPYC, AMD EPYC 9755).", "HISS single point with a search for lower states in our DFT code, 3 runs (203 atoms): 712 to 1,182 s each on 32 vCPUs (AMD EPYC).", "HISS single point with a search for lower states in our DFT code (201 atoms): 64 s on one H200.", "RPBE single point with a search for lower states in our DFT code, 4 runs (201 to 203 atoms): 119 to 229 s each on 16 vCPUs (AMD EPYC, Intel Xeon).", "r²SCAN+rVV10 single point with a search for lower states in our DFT code, 4 runs (201 to 203 atoms): 280 to 369 s each on 16 vCPUs (AMD EPYC 9755, Intel Xeon).", "r²SCAN displacements of hydrogen in our DFT code, 3 runs (203 atoms): 779 to 918 s each on 16 vCPUs (Intel Xeon)."]}